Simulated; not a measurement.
{"formula": "MnFe", "space_group": "P4/mmm", "property": "magnetocrystalline anisotropy and orbital moments", "method": {"name": "r²SCAN with spin–orbit coupling, in the projected form, by second variation, summed by tetrahedra", "program": "dft", "known_error": "On 20 ferromagnetic metals in our tests, given their measured structures and orders, it had the measured easy direction for 16 and the anisotropy constant within a factor of two for 10, but another order can reverse its sign. r²SCAN has no unique form for spins that can tilt. On 60 random magnets with small cells, in the DFT code but with smearing, older PAW data and coarser k-meshes, the spin–orbit part in its multicollinear form, which we trust less, differed from the projected form's by a median of 21%, and had the other sign for 6. In the projected form, second variation came within 10% of self-consistent runs for 56 of the 58 of those that had both."}, "notes": ["The anisotropy field is 2K/M, the magnetic hardness is √(K/μ₀M²), and the bound on the energy product is for a coercivity as large as that field.", "The anisotropy is for 0 K, and includes the dipolar energy. We haven't tested the orbital moments against measurements.", "The remaining notes are on the crystal's structure and ground state.", "r²SCAN puts the magnetic metals Cr, Fe and Co too low in energy beside many of their compounds, so one that has been made can seem unstable, most of all where that element is among its competing phases.", "r²SCAN can give a metal moments that are too large, or that the real one lacks, and can choose the wrong order.", "r²SCAN's large moments on Mn made several metals' volumes over 5% too large in our tests."], "structure": {"cell": {"a": 2.505, "c": 4.043}, "sites": [["Mn", "1a", 0, 0, 0], ["Fe", "1d", 0.5, 0.5, 0.5]], "relaxed_in": "r²SCAN", "starting_structure": "a calculated one from the Alexandria database"}, "values": {"anisotropy_constant_MJ_per_m3": 0.67, "anisotropy_energy_meV_per_magnetic_atom": 0.053, "easy_axis": "c", "direction_is_clear_of_the_k_point_error": true, "anisotropy_field_T": 1.5, "magnetic_hardness_parameter": 0.8, "bound_on_the_energy_product_kJ_per_m3": 263, "spin_magnetisation_T": 1.15, "orbital_moments_μB": {"spins along c": {"Mn": 0.005, "Fe": 0.046}, "spins along a": {"Mn": 0.009, "Fe": 0.047}}}, "ground_state": {"method": "r²SCAN", "program": "dft", "energy_above_hull_meV_per_atom": 62, "magnetic_order": "ferrimagnetic"}, "notes_on_the_results": {"notes": ["In the calculated order, spins are opposed in all of the Mn–Mn pairs at 2.50 Å and in half of the Fe–Mn pairs at 2.69 Å. The real crystal's pattern can be another.", "Spin–orbit coupling is added to the collinear state by second variation. In r²SCAN the spin moments within atomic spheres are Mn 3.34 and −3.51; Fe 2.72 μB. The magnetic atoms are taken to be those of Mn and Fe.", "The easiest direction is c. Spins along a cost 0.053 meV per magnetic atom more, and along b, the hardest, 0.053. The barrier between the first two is K = 0.67 MJ/m³, to within about 0.02 from the k-points and how they are summed. The order has less symmetry than the crystal, and these directions are for one of its domains.", "In meV per magnetic atom, the energy along a less that along c is made of +0.051 from spin–orbit coupling in second variation with smearing, +0.000 from removing the smearing and +0.003 from the dipolar fields between the atoms (without a sample's shape). Half the change in each element's spin–orbit energy is Mn −0.034, Fe +0.083. That splits what two elements cause together equally between them, and would add up to the first part if second order were exact.", "Orbital moments are means over a site's atoms, projected on orthogonalised (Löwdin) atomic orbitals, in second variation, and positive where parallel to the atom's spin.", "The dipolar part is summed over the spin density of the run without spin–orbit coupling. It leaves out each atom's field on itself, taking an atom to be all the points that lie nearest to it. With touching spheres as the atoms, it would be +0.005 meV per magnetic atom, in place of +0.003.", "In its projected form, r²SCAN sees the spin density only along the direction that is being tested, so a tilt of the spins away from that direction has no exchange field.", "The finest k-mesh has 3,072 points. The directions' energies are summed on it by tetrahedra, which have no smearing but converge more slowly with the k-mesh. The density, the spin and orbital moments and the elements' shares have a Gaussian smearing of 0.1 eV. The PAW data and the cutoff, of 561 eV, are the defaults of the DFT code."]}, "run_times": {"this_property": ["r²SCAN single point (8 atoms, 384 k-points, spin-polarised): 28 s on 4 vCPUs (Intel Xeon).", "NumPy and SciPy, dipolar sum over the spin density: 3 s on 4 vCPUs (Intel Xeon).", "r²SCAN single point with force-theorem magnetic anisotropy, continued from the converged state (8 atoms, 384 k-points, 3,072-point k-mesh for the non-self-consistent bands, spin-polarised): 4.5 min on 4 vCPUs (Intel Xeon).", "Together these used 20 vCPU-minutes."]}}